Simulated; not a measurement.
{"material": "amorphous SiO₂/largely crystalline HfO₂ with an oxide layer of 75% Rb and 25% Ga", "family": "dipole layers between amorphous silica and largely crystalline hafnia", "design": {"dopant": "Ga", "codopant": "Rb", "share": 75}, "added_cations_1e14_per_cm2": {"Ga": 1.81, "Rb": 5.44}, "method": "Learned potentials made this structure. NEP89 quenched the two films, and PET-MAD relaxed them, and then, with every mass set to 25 u, melted the middle of the stack at 5000 K, held it at 3200 K for 4.5 ps, cooled it to 1400 K in 9 ps and then to 100 K, and relaxed it. r²SCAN at 500 eV (PAW, Γ point, dipole correction) then relaxed it for up to 12 steps, towards 0.12 eV/Å. Atoms tagged 0 stayed where the potentials put them, and those tagged 2 moved as one body. The undoped stacks' and crystalline oxides' values were calculated beforehand in the DFT code, with the same PAW files. A threshold shift is the vacuum step of a blank, which is the same stack with a layer of HfO₂, less this stack's.", "check_against_measurements": "This method missed its check: for six elements, differences between mean shifts were 0.32 V off, where 0.25 was allowed and predicting no change gives 0.44. That supports a large change's direction, and not its size. The other quantities are unchecked. No measured shift was compared for Ga. No measured shift was compared for Rb.", "limits": "There is no silicon channel, gate metal or fixed charge, and the layer was put at the interface by hand. The potentials have no explicit long-range electrostatics. PET-MAD's energies favour large dipoles more than r²SCAN's do, so it probably exaggerates differences between layers. The slab's free faces can set its gap. The melt's height is fixed by an assumed volume for each oxide, which the added thickness mostly repeats.", "note": "This is one small glass. Its step scatters from glass to glass by 0.6 to 1.2 V, depending on the layer, so only the mean of many is a prediction. A state's shares are as the DFT code divides it among the atoms, and another division would give other shares.", "zero_of_the_shifts": "The blank only adds HfO₂ to HfO₂, which should shift nothing, yet its vacuum step lies 0.26 ± 0.05 V from that of the stack with no layer, for an unknown cause. So the zero of these shifts is unsure by about that much, and those from the blank were mostly more negative than the measured ones.", "threshold_shift_of_all_cells_V": {"mean": -1.394, "standard_error": 0.114, "cells": 125, "mean_from_the_stack_with_no_layer": -1.127}, "r2SCAN": {"vacuum_step_hafnia_less_silica_eV": 1.408, "slab_gap_eV": 2.508, "highest_filled_state_shares": {"O": 0.95, "Si": 0.0, "Hf": 0.05, "Rb": 0.0, "Ga": 0.0}, "lowest_empty_state_shares": {"O": 0.66, "Si": 0.27, "Hf": 0.0, "Rb": 0.03, "Ga": 0.03}, "threshold_shift_V": -2.777, "largest_force_left_eV_per_angstrom": 0.624, "dopants": {"Ga": {"effective_coordination_number": 3.44, "oxygen_bond_angstrom": 1.818, "share_of_its_oxygens_on_Si": 0.57, "share_of_its_oxygens_on_Hf": 0.43}, "Rb": {"effective_coordination_number": 5.87, "oxygen_bond_angstrom": 2.901, "share_of_its_oxygens_on_Si": 0.68, "share_of_its_oxygens_on_Hf": 0.39}}, "Si_O_Si_bridges": 44, "oxygens_on_one_Si": 8, "O_O_bonds": 0}, "structure_from_the_learned_potentials": {"cell_angstrom": [10.5, 10.5, 29.0], "elements": "O O Si O O O O Si Si O O Si O O O Si O O Si Si Si O O Si O O O Si O O Si Si O O O O O Si Si O O O Si Si O O Si O O Si O O O O O O O O O Si O Si Si O O O O Si Si O O Si Hf O O O Hf Hf O O O Hf O Hf O Hf Hf O O Hf Hf O O O O Hf O O O O Hf Hf O Hf Hf O O O O O O O O O Hf Hf Hf Hf O O O O O Hf O O Hf O O O O Hf O O O Hf Hf O O O Hf O O O Rb O Ga Rb O Rb O Ga O Rb Rb O Rb O", "tags": "10001011101011000110110111110011001110110101000100010101111001010000100011221212111121222222212221121212211211221112122212211111111212221122122111111111111111", "positions_angstrom": [[8.834, 1.217, 11.185], [0.514, 7.755, 7.96], [7.578, 5.099, 5.998], [5.448, 2.96, 7.352], [1.13, 8.835, 10.815], [6.96, 9.418, 5.781], [9.81, 7.284, 12.037], [10.012, 5.762, 11.4], [1.882, 10.088, 10.076], [1.35, 4.02, 5.414], [2.309, 0.559, 13.707], [0.034, 3.964, 6.398], [0.741, 0.748, 10.198], [4.548, 9.781, 12.791], [3.249, 5.728, 5.644], [6.077, 6.374, 8.252], [7.47, 6.648, 5.424], [9.908, 6.006, 9.747], [9.65, 0.363, 10.087], [3.808, 7.034, 6.408], [5.78, 2.324, 11.795], [5.867, 3.96, 11.669], [5.039, 7.69, 5.579], [8.46, 0.409, 15.632], [1.102, 5.364, 11.734], [7.092, 9.77, 11.823], [5.884, 1.737, 10.261], [5.07, 4.925, 10.632], [6.71, 7.757, 7.685], [0.316, 5.029, 7.59], [5.301, 0.651, 9.204], [3.443, 0.512, 12.602], [4.504, 6.445, 7.782], [2.979, 3.756, 7.485], [9.103, 4.654, 11.991], [2.978, 0.216, 11.069], [9.288, 9.281, 10.143], [4.164, 3.02, 8.309], [8.078, 0.397, 12.521], [10.01, 0.886, 15.382], [4.05, 3.232, 5.161], [1.969, 6.321, 9.533], [5.555, 2.891, 5.746], [10.103, 8.772, 11.478], [9.461, 0.794, 8.592], [3.743, 1.508, 8.718], [9.966, 0.881, 7.062], [5.154, 9.74, 10.053], [0.534, 10.145, 6.75], [2.902, 4.169, 5.894], [2.411, 9.718, 8.489], [6.06, 5.96, 9.828], [6.595, 4.036, 5.234], [4.346, 1.896, 12.496], [0.008, 2.388, 6.786], [7.894, 0.171, 14.118], [5.491, 7.684, 12.004], [3.79, 5.532, 11.362], [2.548, 7.44, 12.272], [0.559, 6.25, 8.6], [9.084, 4.483, 5.832], [5.614, 9.237, 11.57], [1.488, 8.949, 7.404], [4.449, 3.932, 9.556], [8.576, 0.774, 6.252], [6.12, 1.372, 5.571], [6.996, 5.216, 7.533], [7.029, 0.372, 6.507], [2.343, 6.259, 11.16], [2.605, 8.134, 6.518], [6.599, 0.377, 8.131], [6.583, 7.89, 6.061], [2.152, 2.168, 18.107], [3.426, 0.495, 18.02], [6.658, 5.557, 23.831], [1.739, 0.309, 22.025], [4.516, 3.948, 19.599], [2.85, 9.056, 22.307], [0.952, 0.688, 18.828], [9.516, 3.807, 21.826], [5.722, 2.209, 20.026], [1.765, 5.491, 18.698], [7.537, 1.549, 16.381], [9.626, 3.935, 19.766], [4.216, 2.059, 23.795], [2.12, 9.285, 18.341], [0.263, 0.305, 23.412], [4.269, 0.309, 21.831], [9.464, 2.058, 23.786], [2.853, 2.058, 22.316], [8.1, 5.556, 22.303], [9.463, 5.561, 23.782], [6.659, 9.052, 23.831], [8.235, 9.396, 16.241], [1.407, 2.057, 23.839], [5.514, 0.303, 23.416], [4.266, 3.806, 21.831], [0.394, 8.768, 19.365], [1.925, 2.128, 16.138], [6.985, 3.804, 22.024], [4.654, 6.906, 16.913], [5.513, 7.304, 23.409], [9.646, 9.854, 12.587], [5.514, 3.805, 23.417], [8.102, 2.056, 22.308], [8.661, 0.325, 18.27], [3.192, 9.371, 20.079], [1.736, 3.807, 22.025], [5.291, 5.811, 18.841], [6.275, 5.808, 16.327], [9.513, 7.305, 21.82], [6.986, 0.305, 22.021], [3.028, 5.326, 20.228], [3.186, 4.015, 17.992], [7.226, 1.945, 18.514], [0.261, 3.806, 23.414], [7.389, 9.111, 18.035], [2.85, 5.558, 22.309], [1.405, 5.559, 23.833], [9.517, 0.31, 21.824], [5.937, 3.495, 18.004], [4.264, 7.304, 21.825], [6.658, 2.053, 23.835], [4.476, 0.52, 19.76], [8.039, 7.18, 18.158], [3.155, 2.187, 20.053], [9.82, 0.038, 19.77], [8.661, 2.056, 20.145], [8.438, 3.736, 18.132], [0.352, 5.576, 20.212], [0.115, 6.402, 17.886], [0.261, 7.306, 23.406], [8.391, 8.97, 20.072], [1.732, 7.307, 22.014], [4.216, 9.054, 23.781], [8.1, 9.055, 22.301], [7.041, 5.306, 18.073], [5.606, 8.473, 17.31], [6.984, 7.306, 22.014], [1.408, 9.053, 23.831], [9.614, 7.124, 19.537], [9.465, 9.057, 23.776], [4.214, 5.559, 23.786], [0.705, 3.581, 18.557], [7.491, 7.565, 14.263], [4.103, 7.222, 14.938], [4.077, 7.648, 13.22], [4.987, 2.661, 15.541], [1.671, 9.562, 16.393], [9.855, 3.588, 15.9], [7.001, 1.776, 12.629], [1.344, 0.548, 15.422], [2.777, 7.212, 17.84], [0.552, 2.616, 12.481], [0.915, 7.362, 15.202], [8.242, 5.467, 20.089], [8.194, 3.544, 9.602], [6.18, 0.099, 18.775]]}, "structure_after_r2SCAN": {"cell_angstrom": [10.5, 10.5, 29.0], "elements": "O O Si O O O O Si Si O O Si O O O Si O O Si Si Si O O Si O O O Si O O Si Si O O O O O Si Si O O O Si Si O O Si O O Si O O O O O O O O O Si O Si Si O O O O Si Si O O Si Hf O O O Hf Hf O O O Hf O Hf O Hf Hf O O Hf Hf O O O O Hf O O O O Hf Hf O Hf Hf O O O O O O O O O Hf Hf Hf Hf O O O O O Hf O O Hf O O O O Hf O O O Hf Hf O O O Hf O O O Rb O Ga Rb O Rb O Ga O Rb Rb O Rb O", "tags": "10001011101011000110110111110011001110110101000100010101111001010000100011221212111121222222212221121212211211221112122212211111111212221122122111111111111111", "positions_angstrom": [[8.843, 1.301, 11.075], [0.514, 7.755, 7.96], [7.578, 5.099, 5.998], [5.448, 2.96, 7.352], [1.126, 8.68, 10.725], [6.96, 9.418, 5.781], [9.71, 7.278, 11.995], [10.013, 5.766, 11.389], [1.89, 9.981, 10.076], [1.35, 4.02, 5.414], [2.408, 0.648, 13.525], [0.034, 3.964, 6.398], [0.77, 0.651, 10.202], [4.744, 9.964, 12.786], [3.249, 5.728, 5.644], [6.077, 6.374, 8.252], [7.47, 6.648, 5.424], [9.917, 6.012, 9.732], [9.67, 0.334, 10.083], [3.808, 7.034, 6.408], [5.745, 2.415, 11.658], [5.9, 4.042, 11.629], [5.039, 7.69, 5.579], [9.271, 0.99, 15.44], [1.111, 5.516, 11.778], [7.266, 9.831, 12.045], [5.966, 1.911, 10.102], [5.062, 4.971, 10.603], [6.71, 7.757, 7.685], [0.316, 5.029, 7.59], [5.345, 0.715, 9.203], [3.551, 0.551, 12.461], [4.504, 6.445, 7.782], [2.979, 3.756, 7.485], [9.143, 4.59, 11.894], [3.055, 0.018, 11.001], [9.27, 9.259, 10.091], [4.164, 3.02, 8.309], [8.18, 0.656, 12.468], [10.798, 1.513, 15.259], [4.05, 3.232, 5.161], [1.98, 6.321, 9.527], [5.555, 2.891, 5.746], [10.099, 8.734, 11.42], [9.461, 0.794, 8.592], [3.743, 1.508, 8.718], [9.966, 0.881, 7.062], [5.362, 9.867, 10.121], [0.534, 10.145, 6.75], [2.902, 4.169, 5.894], [2.411, 9.718, 8.489], [6.071, 5.989, 9.814], [6.595, 4.036, 5.234], [4.258, 2.012, 12.164], [0.008, 2.388, 6.786], [8.672, 1.035, 13.914], [5.626, 7.784, 11.895], [3.8, 5.58, 11.346], [2.724, 7.52, 12.302], [0.559, 6.25, 8.6], [9.084, 4.483, 5.832], [5.782, 9.357, 11.64], [1.488, 8.949, 7.404], [4.424, 3.986, 9.525], [8.576, 0.774, 6.252], [6.12, 1.372, 5.571], [6.996, 5.216, 7.533], [7.029, 0.372, 6.507], [2.368, 6.36, 11.177], [2.605, 8.134, 6.518], [6.599, 0.377, 8.131], [6.583, 7.89, 6.061], [3.313, 2.597, 17.786], [4.539, 0.897, 17.68], [7.89, 6.007, 23.504], [2.971, 0.759, 21.698], [5.668, 4.369, 19.317], [4.082, 9.506, 21.98], [2.078, 1.19, 18.554], [10.748, 4.258, 21.5], [6.876, 2.612, 19.746], [2.919, 5.926, 18.41], [8.317, 2.025, 16.234], [10.804, 4.38, 19.437], [5.448, 2.509, 23.468], [3.245, 9.686, 18.062], [1.495, 0.756, 23.085], [5.501, 0.76, 21.504], [10.696, 2.509, 23.459], [4.085, 2.509, 21.989], [9.332, 6.007, 21.976], [10.695, 6.012, 23.455], [7.891, 9.502, 23.504], [9.076, 9.909, 15.835], [2.639, 2.507, 23.512], [6.746, 0.754, 23.089], [5.498, 4.256, 21.505], [1.532, 9.228, 19.072], [2.907, 2.512, 15.845], [8.217, 4.255, 21.697], [5.723, 7.193, 16.782], [6.745, 7.754, 23.082], [9.815, 9.9, 12.469], [6.746, 4.255, 23.09], [9.334, 2.506, 21.982], [9.767, 0.735, 17.882], [4.355, 9.811, 19.784], [2.968, 4.257, 21.699], [6.46, 6.294, 18.56], [7.371, 6.157, 16.062], [10.745, 7.756, 21.493], [8.218, 0.756, 21.695], [4.219, 5.759, 19.899], [4.357, 4.478, 17.637], [8.333, 2.391, 18.275], [1.493, 4.257, 23.088], [8.441, 9.54, 17.736], [4.082, 6.009, 21.982], [2.638, 6.01, 23.506], [10.75, 0.761, 21.497], [7.095, 3.988, 17.792], [5.496, 7.754, 21.498], [7.89, 2.503, 23.508], [5.594, 0.939, 19.444], [9.215, 7.639, 17.769], [4.33, 2.65, 19.706], [10.937, 0.503, 19.419], [9.852, 2.483, 19.805], [9.602, 4.168, 17.796], [1.519, 6.033, 19.895], [1.25, 6.818, 17.564], [1.493, 7.756, 23.08], [9.538, 9.4, 19.724], [2.965, 7.757, 21.688], [5.448, 9.505, 23.455], [9.332, 9.506, 21.974], [8.225, 5.746, 17.798], [6.677, 8.823, 16.922], [8.216, 7.756, 21.687], [2.64, 9.504, 23.504], [10.777, 7.581, 19.222], [10.697, 9.508, 23.45], [5.446, 6.01, 23.46], [1.885, 4.029, 18.258], [7.853, 7.983, 14.144], [4.882, 7.179, 14.808], [4.325, 7.547, 13.196], [6.161, 3.339, 15.271], [2.43, 9.956, 16.219], [11.233, 4.342, 15.661], [6.868, 1.77, 12.544], [2.072, 0.971, 15.349], [3.913, 7.695, 17.681], [0.541, 2.555, 12.549], [0.851, 8.187, 15.2], [9.421, 5.925, 19.743], [8.262, 3.582, 9.544], [7.3, 0.473, 18.529]]}, "run_times": ["melt and quench of 2 cells with the learned potential PET-MAD, 64 runs (158 atoms): 2,617 to 5,335 s each on 4 vCPUs (AMD EPYC, Intel Xeon).", "r²SCAN relaxation, 125 runs (158 atoms): 124 to 1,173 s each on 16 vCPUs (AMD EPYC, Intel Xeon).", "HSE06 single point, 4 runs (158 atoms): 615 to 832 s each on 16 vCPUs (Intel Xeon)."]}